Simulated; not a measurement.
{"series": "Wet etching by HF, with 2 further water molecules: Si–OSiH₃, with F or OSiH₃ on the centre", "what_changes": "the number of OSiH₃ groups on the centre", "about": "These values are gathered from the members' own records, and the series may have further members that aren't given here. A pair of members is compared in the methods that have both. The methods disagree on it if two put it in opposite orders, each by more than any stated margin, and it's otherwise too close to tell if one is within that margin. Signs are counted likewise. A percentage is null where the mean size is within the margin. Agreement between methods doesn't show that they're right.", "quantities": [{"quantity": "the free-energy barrier at 25 °C, in kJ/mol, as the largest rise from the separate reactants, their complex or an intermediate", "methods_and_checks": ["Each cluster is a free molecule, whose name gives the bond that breaks after a dash, or as atoms 1 and 2 of its SMILES, and one step's rate isn't a film's etch rate. The functionals' values are def2-TZVPD single points by PySCF 2.15.1, in SMD water unless another continuum is named, on B3LYP-D4's structures, which a learned potential proposed, and with B3LYP-D4's vibrations. Any CCSD(T) is Psi4 1.11's DLPNO, with MP2's correction to the basis limit and ωB97M-V's solvation. The separate reactants are the cluster alone, and the etchant with its waters, each at 1 mol/L but for water, which is pure. Every method's barrier is along the path whose top is the lowest found by ωB97M-V, though it may start from a minimum beside that path, and every method's highest free energy is on that same path, which needn't be the lowest by the other methods. These calculations missed their check against measurements. ωB97M-V's barriers are 13 kJ/mol (17%) off on average for molecules in water, and order 49 of 53 clearly different pairs rightly, but its differences are about as far off as the measured ones are large. Against films' etch rates it's 27 kJ/mol (30%) off for Si, Ge and their compounds, and 44 (54%) too low for metals' oxides. It orders only 24 of 35 clear pairs of films rightly, and wrongly makes nitride faster than silica in dilute HF, and Ge slower than Si in H₂O₂."], "members": [{"member": "SiF₃–OSiH₃", "note": "Associative.", "ωB97M-V": 42.5, "PBE0-D3(BJ)": 53.2, "r²SCAN-D4": 37.2, "LC-ωPBE-D3(BJ)": 49.5, "CCSD(T)": 58.5, "ωB97M-V in C-PCM": 59.1}, {"member": "Si(OSiH₃)F₂–OSiH₃", "note": "Associative.", "ωB97M-V": 40.4, "PBE0-D3(BJ)": 46.3, "r²SCAN-D4": 36.5, "LC-ωPBE-D3(BJ)": 46.5, "CCSD(T)": 54.8, "ωB97M-V in C-PCM": 53.8}], "agreement": {"margin": 4.0, "all methods": {"on_each_member's_sign": {"agree": 2, "disagree": 0}, "on_each_pair's_order": {"agree": 0, "disagree": 0, "too_close_to_tell": 1}}, "PBE0-D3(BJ) against ωB97M-V": {"on_each_member's_sign": {"agree": 2, "disagree": 0}, "on_each_pair's_order": {"agree": 0, "disagree": 0, "too_close_to_tell": 1}, "mean_difference": 8.3, "mean_absolute_difference_as_percent_of_the_mean_size": 20.0, "mean_absolute_difference_in_changes_between_members_as_percent_of_their_mean_size": null}, "r²SCAN-D4 against ωB97M-V": {"on_each_member's_sign": {"agree": 2, "disagree": 0}, "on_each_pair's_order": {"agree": 0, "disagree": 0, "too_close_to_tell": 1}, "mean_difference": -4.6, "mean_absolute_difference_as_percent_of_the_mean_size": 11.1, "mean_absolute_difference_in_changes_between_members_as_percent_of_their_mean_size": null}, "LC-ωPBE-D3(BJ) against ωB97M-V": {"on_each_member's_sign": {"agree": 2, "disagree": 0}, "on_each_pair's_order": {"agree": 0, "disagree": 0, "too_close_to_tell": 1}, "mean_difference": 6.55, "mean_absolute_difference_as_percent_of_the_mean_size": 15.8, "mean_absolute_difference_in_changes_between_members_as_percent_of_their_mean_size": null}, "CCSD(T) against ωB97M-V": {"on_each_member's_sign": {"agree": 2, "disagree": 0}, "on_each_pair's_order": {"agree": 0, "disagree": 0, "too_close_to_tell": 1}, "mean_difference": 15.2, "mean_absolute_difference_as_percent_of_the_mean_size": 36.7, "mean_absolute_difference_in_changes_between_members_as_percent_of_their_mean_size": null}, "ωB97M-V in C-PCM against ωB97M-V": {"on_each_member's_sign": {"agree": 2, "disagree": 0}, "on_each_pair's_order": {"agree": 0, "disagree": 0, "too_close_to_tell": 1}, "mean_difference": 15.0, "mean_absolute_difference_as_percent_of_the_mean_size": 36.2, "mean_absolute_difference_in_changes_between_members_as_percent_of_their_mean_size": null}}}, {"quantity": "the path's highest free energy above the separate reactants at 25 °C, in kJ/mol", "methods_and_checks": ["Each cluster is a free molecule, whose name gives the bond that breaks after a dash, or as atoms 1 and 2 of its SMILES, and one step's rate isn't a film's etch rate. The functionals' values are def2-TZVPD single points by PySCF 2.15.1, in SMD water unless another continuum is named, on B3LYP-D4's structures, which a learned potential proposed, and with B3LYP-D4's vibrations. Any CCSD(T) is Psi4 1.11's DLPNO, with MP2's correction to the basis limit and ωB97M-V's solvation. The separate reactants are the cluster alone, and the etchant with its waters, each at 1 mol/L but for water, which is pure. Every method's barrier is along the path whose top is the lowest found by ωB97M-V, though it may start from a minimum beside that path, and every method's highest free energy is on that same path, which needn't be the lowest by the other methods. These calculations missed their check against measurements. ωB97M-V's barriers are 13 kJ/mol (17%) off on average for molecules in water, and order 49 of 53 clearly different pairs rightly, but its differences are about as far off as the measured ones are large. Against films' etch rates it's 27 kJ/mol (30%) off for Si, Ge and their compounds, and 44 (54%) too low for metals' oxides. It orders only 24 of 35 clear pairs of films rightly, and wrongly makes nitride faster than silica in dilute HF, and Ge slower than Si in H₂O₂."], "members": [{"member": "SiF₃–OSiH₃", "ωB97M-V": 42.5, "PBE0-D3(BJ)": 53.2, "r²SCAN-D4": 37.2, "LC-ωPBE-D3(BJ)": 49.5, "CCSD(T)": 58.5, "ωB97M-V in C-PCM": 59.1}, {"member": "Si(OSiH₃)F₂–OSiH₃", "ωB97M-V": 40.4, "PBE0-D3(BJ)": 46.3, "r²SCAN-D4": 36.5, "LC-ωPBE-D3(BJ)": 46.5, "CCSD(T)": 54.8, "ωB97M-V in C-PCM": 53.8}], "agreement": {"margin": 4.0, "all methods": {"on_each_member's_sign": {"agree": 2, "disagree": 0}, "on_each_pair's_order": {"agree": 0, "disagree": 0, "too_close_to_tell": 1}}, "PBE0-D3(BJ) against ωB97M-V": {"on_each_member's_sign": {"agree": 2, "disagree": 0}, "on_each_pair's_order": {"agree": 0, "disagree": 0, "too_close_to_tell": 1}, "mean_difference": 8.3, "mean_absolute_difference_as_percent_of_the_mean_size": 20.0, "mean_absolute_difference_in_changes_between_members_as_percent_of_their_mean_size": null}, "r²SCAN-D4 against ωB97M-V": {"on_each_member's_sign": {"agree": 2, "disagree": 0}, "on_each_pair's_order": {"agree": 0, "disagree": 0, "too_close_to_tell": 1}, "mean_difference": -4.6, "mean_absolute_difference_as_percent_of_the_mean_size": 11.1, "mean_absolute_difference_in_changes_between_members_as_percent_of_their_mean_size": null}, "LC-ωPBE-D3(BJ) against ωB97M-V": {"on_each_member's_sign": {"agree": 2, "disagree": 0}, "on_each_pair's_order": {"agree": 0, "disagree": 0, "too_close_to_tell": 1}, "mean_difference": 6.55, "mean_absolute_difference_as_percent_of_the_mean_size": 15.8, "mean_absolute_difference_in_changes_between_members_as_percent_of_their_mean_size": null}, "CCSD(T) against ωB97M-V": {"on_each_member's_sign": {"agree": 2, "disagree": 0}, "on_each_pair's_order": {"agree": 0, "disagree": 0, "too_close_to_tell": 1}, "mean_difference": 15.2, "mean_absolute_difference_as_percent_of_the_mean_size": 36.7, "mean_absolute_difference_in_changes_between_members_as_percent_of_their_mean_size": null}, "ωB97M-V in C-PCM against ωB97M-V": {"on_each_member's_sign": {"agree": 2, "disagree": 0}, "on_each_pair's_order": {"agree": 0, "disagree": 0, "too_close_to_tell": 1}, "mean_difference": 15.0, "mean_absolute_difference_as_percent_of_the_mean_size": 36.2, "mean_absolute_difference_in_changes_between_members_as_percent_of_their_mean_size": null}}}, {"quantity": "the free energy of the whole reaction with the neutral reagent, between separate molecules with no explicit water at 25 °C, in kJ/mol", "methods_and_checks": ["Each cluster is a free molecule, whose name gives the bond that breaks after a dash, or as atoms 1 and 2 of its SMILES, and one step's rate isn't a film's etch rate. The functionals' values are def2-TZVPD single points by PySCF 2.15.1, in SMD water unless another continuum is named, on B3LYP-D4's structures, which a learned potential proposed, and with B3LYP-D4's vibrations. Any CCSD(T) is Psi4 1.11's DLPNO, with MP2's correction to the basis limit and ωB97M-V's solvation. The separate reactants are the cluster alone, and the etchant with its waters, each at 1 mol/L but for water, which is pure.", "Against eight measured equilibria, ωB97M-V's net reactions are 28 kJ/mol (109%) too favourable for the four in which HF replaces a borate's OH, and 6 (47%) off on average for the rest.", "Against the NBS tables (Wagman et al., J. Phys. Chem. Ref. Data 11, Suppl. 2, 1982), ωB97M-V in SMD hydrates a lone HF 14 kJ/mol (43%) too weakly, and a water 4 kJ/mol (16%) too strongly, which by itself makes the side with HF too high."], "members": [{"member": "SiF₃–OSiH₃", "ωB97M-V": -10.3, "PBE0-D3(BJ)": -9.0, "r²SCAN-D4": -14.7, "LC-ωPBE-D3(BJ)": -5.9, "CCSD(T)": -10.4, "ωB97M-V in C-PCM": -7.1}, {"member": "Si(OSiH₃)F₂–OSiH₃", "ωB97M-V": -13.7, "PBE0-D3(BJ)": -11.6, "r²SCAN-D4": -17.3, "LC-ωPBE-D3(BJ)": -9.1, "CCSD(T)": -13.4, "ωB97M-V in C-PCM": -10.6}], "agreement": {"margin": 4.0, "all methods": {"on_each_member's_sign": {"agree": 2, "disagree": 0}, "on_each_pair's_order": {"agree": 0, "disagree": 0, "too_close_to_tell": 1}}, "PBE0-D3(BJ) against ωB97M-V": {"on_each_member's_sign": {"agree": 2, "disagree": 0}, "on_each_pair's_order": {"agree": 0, "disagree": 0, "too_close_to_tell": 1}, "mean_difference": 1.7, "mean_absolute_difference_as_percent_of_the_mean_size": 14.2, "mean_absolute_difference_in_changes_between_members_as_percent_of_their_mean_size": null}, "r²SCAN-D4 against ωB97M-V": {"on_each_member's_sign": {"agree": 2, "disagree": 0}, "on_each_pair's_order": {"agree": 0, "disagree": 0, "too_close_to_tell": 1}, "mean_difference": -4.0, "mean_absolute_difference_as_percent_of_the_mean_size": 33.3, "mean_absolute_difference_in_changes_between_members_as_percent_of_their_mean_size": null}, "LC-ωPBE-D3(BJ) against ωB97M-V": {"on_each_member's_sign": {"agree": 2, "disagree": 0}, "on_each_pair's_order": {"agree": 0, "disagree": 0, "too_close_to_tell": 1}, "mean_difference": 4.5, "mean_absolute_difference_as_percent_of_the_mean_size": 37.5, "mean_absolute_difference_in_changes_between_members_as_percent_of_their_mean_size": null}, "CCSD(T) against ωB97M-V": {"on_each_member's_sign": {"agree": 2, "disagree": 0}, "on_each_pair's_order": {"agree": 0, "disagree": 0, "too_close_to_tell": 1}, "mean_difference": 0.1, "mean_absolute_difference_as_percent_of_the_mean_size": 1.7, "mean_absolute_difference_in_changes_between_members_as_percent_of_their_mean_size": null}, "ωB97M-V in C-PCM against ωB97M-V": {"on_each_member's_sign": {"agree": 2, "disagree": 0}, "on_each_pair's_order": {"agree": 0, "disagree": 0, "too_close_to_tell": 1}, "mean_difference": 3.15, "mean_absolute_difference_as_percent_of_the_mean_size": 26.3, "mean_absolute_difference_in_changes_between_members_as_percent_of_their_mean_size": null}}}]}